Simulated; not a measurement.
{"conductor": "Nb (bcc)", "boundary": "Σ27 (552)[1-10] symmetric tilt boundary", "disorientation_deg": 31.6, "series": ["The resistance of grain boundaries in Nb (bcc): symmetric tilt about [1-10]", "The resistance of the Σ27 (552)[1-10] symmetric tilt boundary in cubic conductors"], "method": "Landauer transmission at zero bias between two semi-infinite perfect crystals, from plane-wave PAW DFT in our DFT code, in r²SCAN, PBEsol and LAK (the meta-GGA of Lebeda, Aschebrock and Kümmel), all on one structure. The junction's potential comes from a slab of 219 atoms, with about 15 Å or more of each crystal, k-points that span 38 Å or more, a Gaussian smearing of 0.1 eV and no search for lower electronic states. Each crystal's potential comes from a bulk run of its own. The plane waves fade out smoothly around 330 eV in r²SCAN, 300 eV in PBEsol and 570 eV in LAK. The conductance per area, G, is averaged over the electrons' energies at 300 K, with the atoms at rest, and is summed over 190 inequivalent k-points in r²SCAN, which the program refined. With G₁ and G₂ the perfect crystals' ballistic conductances, the specific resistance is 1/G − (1/G₁ + 1/G₂)/2, a formula that takes the arriving electrons' directions to be randomised. 1 fΩ m² is 10⁻¹⁵ Ω m². In r²SCAN, PBEsol and LAK we left out the program's second self-consistent run, at 300 K and on refined k-points.", "structure_found_by": "The clean boundary is flat, ordered and at 0 K. 5,882 trials on interatomic potentials, ranked by the learned potential PET-MAD, proposed its forms. r²SCAN relaxed the best in a periodic bicrystal, whose boundaries are about 13 Å apart, and this is the lowest that ended soundly, or the simplest that ties with it. It was then set between two perfect crystals at r²SCAN's lattice, which were held at the offset of that bicrystal's grains, and r²SCAN relaxed the 20 Å between them again, in a slab with about 7 Å or more of each.", "tests": "On 15 ordered grain boundaries in 11 conductors, 25 Å of each crystal in the slab changed the resistance by at most 0.5%. Relaxing a region about 10 Å thicker around each of those boundaries changed its resistance by at most 2%. As a second code, SIESTA with TBtrans repeated 200 of our smaller ordered boundaries in PBEsol, on the same structures and by the same formula. Of those, 95 had a guest, and 183 were drawn at random. It gave no result on 2 more. Our DFT code's whole resistance differed from SIESTA's by a median 1.3%, and by at most 20%.", "lab_check": "This method missed its lab check. As a share of what measured polycrystals show for each boundary crossed, which is itself uncertain by up to twofold, the median resistance of clean coincidence boundaries was about 90% in Al, 20% in Cu and 20% in Ni. Against less certain measurements it was about 50% in Au and 80% in Mo. Aluminium's coherent twin resisted 9 times as much as in its one measurement, in each of two programs. Earlier studies by this method missed too, as real boundaries in bulk metals resisted more than the calculated ones.", "doubts": ["Some of these results are doubtful; see the notes after them."], "results": {"r²SCAN": {"specific_resistance_fOhm_m2": 0.643, "conductance_per_fOhm_m2": 0.8485, "perfect_crystal's_ballistic_conductance_per_fOhm_m2": 1.87, "percent_of_channels_reflected": 54.6, "program's_estimate_of_the_k_sum's_error_in_the_conductance_percent": 0.7}, "PBEsol": {"specific_resistance_fOhm_m2": 0.619, "conductance_per_fOhm_m2": 0.8699, "perfect_crystal's_ballistic_conductance_per_fOhm_m2": 1.88, "percent_of_channels_reflected": 53.8, "program's_estimate_of_the_k_sum's_error_in_the_conductance_percent": 0.7}, "LAK": {"specific_resistance_fOhm_m2": 0.67, "conductance_per_fOhm_m2": 0.8248, "perfect_crystal's_ballistic_conductance_per_fOhm_m2": 1.84, "percent_of_channels_reflected": 55.2, "program's_estimate_of_the_k_sum's_error_in_the_conductance_percent": 0.7}}, "range_across_methods_as_percent_of_their_mean": 7.9, "resistivity_that_one_such_boundary_across_a_line_every_10_nm_would_add_uOhm_cm": {"r²SCAN": 6.43, "PBEsol": 6.19, "LAK": 6.7}, "copper_calculated_likewise": {"boundary": "Σ5 (210)[001] symmetric tilt boundary", "specific_resistance_fOhm_m2": {"r²SCAN": 0.142, "PBEsol": 0.14, "LAK": 0.146}, "this_boundary's_over_that": {"r²SCAN": 4.5, "PBEsol": 4.4, "LAK": 4.6}}, "the_boundary": {"about": "In r²SCAN, for the clean boundary in the periodic bicrystal. A bond joins atoms within 3.99 Å. An atom is disturbed if its neighbours lie, as a root mean square, over a tenth of the shortest bond from their places in either grain.", "lattice_constants_A": [3.303, 3.303, 3.303], "energy_J_m2": 1.224, "excess_volume_A3_per_A2": 0.13, "repeat's_area_A2": 80.2, "the_boundary's_plane_is": "no mirror or glide plane", "disturbed_atoms_per_nm2": 33.7, "net_bonds_missing_per_nm2": 2.5, "shortest_distances_A": {"bicrystal": {"Nb–Nb": 2.54}, "bulk": {"Nb–Nb": 2.86}}}, "its_electrons": {"method": "r²SCAN", "percent_reflected_at_0.15_eV_below_the_Fermi_level_at_it_and_0.15_eV_above": [55, 54, 55], "least_and_most_Bader_charge_e": {"between_the_crystals": {"Nb": [-0.17, 0.26]}, "in_the_lower_crystal": {"Nb": 0.0}}}, "structure": {"repeat_in_the_plane_A": [[9.3435, 0.0, 0.0], [0.0, 8.5826, 0.0]], "lower_crystal": {"fills_the_heights_below_A": 3.099, "vectors_A": [[-4.6718, 0.0, 0.0], [0.0, -8.5826, 0.0], [2.3359, -1.5894, 0.4495]], "atoms_A": [["Nb", 5.847, 0.0, 6.47]]}, "atoms_between_A": [["Nb", 8.179, 2.534, 3.322], ["Nb", 3.516, 2.54, 3.314], ["Nb", 1.179, 0.922, 3.757], ["Nb", 5.844, 0.922, 3.75], ["Nb", 3.519, 7.923, 4.215], ["Nb", 8.174, 7.924, 4.222], ["Nb", 5.843, 6.32, 4.678], ["Nb", 1.176, 6.332, 4.689], ["Nb", 8.175, 4.733, 5.141], ["Nb", 3.523, 4.735, 5.136], ["Nb", 1.18, 3.137, 5.535], ["Nb", 5.847, 3.134, 5.557], ["Nb", 3.522, 1.544, 6.014], ["Nb", 8.171, 1.54, 6.01], ["Nb", 5.841, -0.072, 6.476], ["Nb", 1.177, -0.051, 6.465], ["Nb", 3.523, 6.934, 6.937], ["Nb", 8.172, 6.927, 6.936], ["Nb", 1.19, 5.346, 7.397], ["Nb", 5.839, 5.315, 7.445], ["Nb", 8.169, 3.755, 7.804], ["Nb", 3.526, 3.762, 7.808], ["Nb", 1.192, 2.186, 8.174], ["Nb", 5.825, 2.174, 8.228], ["Nb", 8.149, 0.541, 8.689], ["Nb", 3.525, 0.536, 8.709], ["Nb", 1.182, 7.575, 9.133], ["Nb", 5.837, 7.54, 9.183], ["Nb", 8.178, 6.009, 9.574], ["Nb", 3.523, 5.96, 9.615], ["Nb", 1.202, 4.379, 10.141], ["Nb", 5.85, 4.25, 10.361], ["Nb", 8.252, 2.738, 10.368], ["Nb", 3.456, 2.695, 10.436], ["Nb", 1.111, 1.115, 10.824], ["Nb", 5.916, 1.165, 10.936], ["Nb", 8.179, 8.283, 11.598], ["Nb", 3.487, 8.379, 11.702], ["Nb", 5.82, 6.794, 11.789], ["Nb", 1.209, 6.824, 11.792], ["Nb", 8.274, 5.059, 12.06], ["Nb", 3.448, 4.945, 12.179], ["Nb", 1.572, 2.512, 12.893], ["Nb", 4.672, 2.447, 12.941], ["Nb", 7.772, 2.512, 12.988], ["Nb", 5.896, 4.945, 13.703], ["Nb", 1.07, 5.059, 13.821], ["Nb", 8.134, 6.824, 14.09], ["Nb", 3.523, 6.794, 14.092], ["Nb", 5.856, 8.379, 14.18], ["Nb", 1.165, 8.283, 14.283], ["Nb", 3.427, 1.165, 14.946], ["Nb", 8.232, 1.115, 15.058], ["Nb", 5.888, 2.695, 15.446], ["Nb", 1.091, 2.738, 15.514], ["Nb", 3.493, 4.25, 15.52], ["Nb", 8.142, 4.379, 15.741], ["Nb", 5.82, 5.96, 16.267], ["Nb", 1.165, 6.009, 16.308], ["Nb", 3.506, 7.54, 16.698], ["Nb", 8.161, 7.575, 16.748], ["Nb", 5.819, 0.536, 17.172], ["Nb", 1.195, 0.541, 17.192], ["Nb", 3.519, 2.174, 17.653], ["Nb", 8.152, 2.186, 17.708], ["Nb", 5.817, 3.762, 18.073], ["Nb", 1.175, 3.755, 18.077], ["Nb", 3.505, 5.315, 18.436], ["Nb", 8.154, 5.346, 18.484], ["Nb", 1.171, 6.927, 18.946], ["Nb", 5.821, 6.934, 18.944], ["Nb", 3.502, -0.072, 19.406], ["Nb", 8.167, -0.051, 19.417], ["Nb", 1.173, 1.54, 19.871], ["Nb", 5.822, 1.544, 19.867], ["Nb", 8.163, 3.137, 20.346], ["Nb", 3.497, 3.134, 20.324], ["Nb", 5.82, 4.735, 20.745], ["Nb", 1.169, 4.733, 20.74], ["Nb", 3.5, 6.32, 21.204], ["Nb", 8.167, 6.332, 21.192], ["Nb", 1.17, 7.924, 21.66], ["Nb", 5.824, 7.923, 21.666], ["Nb", 8.165, 0.922, 22.125], ["Nb", 3.5, 0.922, 22.132], ["Nb", 5.828, 2.54, 22.568], ["Nb", 1.164, 2.534, 22.559]], "upper_crystal": {"fills_the_heights_above_A": 22.783, "vectors_A": [[4.6718, 0.0, 0.0], [0.0, 8.5826, 0.0], [-2.3359, 1.5894, 0.4495]], "atoms_A": [["Nb", 3.497, 0.0, 19.411]]}}, "notes_on_the_results": {"doubts": ["In the transmission's longer slab r²SCAN leaves a force of 0.11 eV/Å on a relaxed atom."]}, "run_times": ["r²SCAN relaxation between two leads, in our DFT code (151 atoms): 470 s on 32 vCPUs (AMD EPYC 9755).", "r²SCAN transmission in our DFT code (219 atoms): 5,138 s on 32 vCPUs (AMD EPYC 9755).", "PBEsol transmission in our DFT code (219 atoms): 4,185 s on 32 vCPUs (AMD EPYC 9755).", "LAK transmission in our DFT code (219 atoms): 20,193 s on 32 vCPUs (AMD EPYC)."]}